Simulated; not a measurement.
{"formula": "Na2IrO3", "space_group": "C2/m", "property": "relaxed structure and ground state", "method": {"name": "r²SCAN0", "program": "dft", "in_general": "The crystal is relaxed with density functional theory in a plane-wave PAW code, using r²SCAN0, a hybrid of r²SCAN with a quarter of exact exchange, with spin. DFT starts from a learned potential's guess (PET-MAD or PET-OMat) where that lies near the starting structure, and from the starting structure too where the guess goes far. A few collinear magnetic orders are tried wherever a moment survives, and the relaxation keeps the starting symmetry unless such an order lowers it. All this is at 0 K, for perfectly ordered crystals, without zero-point energy, spin–orbit coupling, a Hubbard U or long-range dispersion forces. Here r²SCAN relaxes each crystal first and searches its magnetic orders. r²SCAN0 then relaxes it again on a coarser k-mesh, and its energy is corrected to the usual mesh by the change that r²SCAN shows between the two. In HSE06, where we tested it, that leaves an error of about 2 meV per atom in an insulator, and up to 20 in a metal. Where both functionals give a crystal no moments and a gap of over 0.15 eV, and r²SCAN shows that the coarser mesh displaces its structure, that is corrected in the same way."}, "caution": "Some of these results are doubtful; see the notes after them.", "values": {"volume_Å3_per_atom": 10.95, "density_g_per_cm3": 7.23, "formation_energy_eV_per_atom": -1.384, "band_gap_eV": 2.11, "least_direct_gap_eV": 2.11, "magnetic_order": "ferromagnetic", "net_spin_moment_μB_per_formula_unit": 1.0, "largest_atomic_spin_moment_μB": 0.51}, "structure": {"cell": {"a": 5.453, "b": 9.227, "c": 5.532, "beta": 109.25}, "sites": [["Na", "2a", 0, 0, 0], ["Na", "2d", 0, 0.5, 0.5], ["Na", "4g", 0, 0.3422, 0], ["Ir", "4h", 0, 0.1697, 0.5], ["O", "4i", 0.2086, 0, 0.7075], ["O", "8j", 0.2535, 0.1858, 0.2939]], "relaxed_in": "r²SCAN0", "starting_structure": "a calculated one from the Materials Project", "before_relaxation": {"space_group": "C2/m", "cell": {"a": 5.477, "b": 9.47, "c": 5.533, "beta": 109.67}, "sites": [["Na", "2a", 0, 0, 0], ["Na", "2d", 0, 0.5, 0.5], ["Na", "4g", 0, 0.3405, 0], ["Ir", "4h", 0, 0.1669, 0.5], ["O", "4i", 0.204, 0, 0.709], ["O", "8j", 0.2453, 0.1843, 0.2928]]}}, "notes_on_the_results": {"notes": ["Relaxed Na₂IrO₃: space group C2/m, 12 atoms in the primitive cell, 10.95 Å³ per atom, 7.23 g/cm³", "Neighbours: Na1 has 6 O (2 at 2.26 and 4 at 2.45 Å) [NaO₆ octahedron, angles 80 to 100°]. Na2 has 6 O (4 at 2.24 and 2 at 2.25 Å) [NaO₆ octahedron, angles 80 to 100°]. Na3 has 6 O (2 at 2.27, 2 at 2.36 and 2 at 2.44 Å) [NaO₆ octahedron, angles 78 to 104°]. Ir has 6 O (2 at 1.97, 2 at 2.05 and 2 at 2.07 Å) [IrO₆ octahedron, angles 79 to 95°]. O1 has 2 Ir at 2.05 Å and 4 Na (1 at 2.25, 1 at 2.26 and 2 at 2.36 Å). O2 has 2 Ir at 1.97 and 2.07 Å and 4 Na at 2.24 to 2.45 Å. The shortest Na–Na distance is 2.91 Å, Na–Ir 3.05 Å and Ir–Ir 3.10 Å.", "Formation energy: −1.384 eV per atom, from bcc Na (space group Im-3m), fcc Ir (space group Fm-3m) and O₂ molecules.", "Magnetism: ferromagnetic, with a net moment of 1.00 μB per formula unit (μ₀M = 0.177 T). The moments within atomic spheres, whose radii are about 0.4 of each atom's shortest bond and so grow with it, are Ir 0.51, O1 0.04, O2 0.11 μB. r²SCAN's lowest order has no gap, so the orders were also searched in r²SCAN with a U, and its best with opposed spins was then relaxed in r²SCAN0 too. In r²SCAN0 that lies 29 meV per Ir above parallel spins. r²SCAN favours opposed spins, so an order that wasn't run in r²SCAN0 may lie lower than either. So that difference isn't given as the energy between orders. In r²SCAN itself, the best order with opposed spins lies 0.9 meV per Ir below parallel spins.", "The d or f electrons can settle in several states. Started from orbitals that a U had ordered, they end 19 meV per atom lower than from the usual start, before r²SCAN0 moves any atom, and that state is given. The U itself isn't in the result.", "r²SCAN0 began from r²SCAN's result, and ran on a coarser k-mesh. r²SCAN makes this crystal a metal, unlike r²SCAN0, so it can't correct the energy for that mesh, which may leave it off by a few meV per atom.", "r²SCAN had relaxed the crystal to 11.26 Å³ per atom.", "Band gap (r²SCAN0): 2.11 eV, direct, at the zone-boundary point k = (0, 1, 0). Both edges belong to the minority spin. Here k is in the reciprocal axes of the conventional cell. On this structure r²SCAN has no gap."]}, "run_times": {"this_calculation": ["r²SCAN single point, 10 runs (12 atoms): from 7 s (135 k-points, light settings) to 68 s (810 k-points, spin-polarised) on 4 vCPUs, summing to 3.9 min.", "r²SCAN single point, 20 runs (spin-polarised): from 5 s (24 atoms, 81 k-points, light settings) to 2.1 min (24 atoms, 360 k-points) on 16 vCPUs, summing to 6.6 min.", "r²SCAN relaxation (12 atoms, 288 k-points, spin-polarised, 6 steps): 4 s on one H100 GPU.", "r²SCAN+U single point, 15 runs: from 6 s (12 atoms, 100 k-points, light settings) to 24 s (12 atoms, 84 k-points, spin-polarised) on 4 vCPUs (AMD EPYC), summing to 3.0 min.", "r²SCAN+U single point, 14 runs (spin-polarised): from 5 s (24 atoms, 48 k-points, light settings) to 18 s (24 atoms, 144 k-points) on 16 vCPUs (AMD EPYC), summing to 2.3 min.", "r²SCAN+U search for the lowest filling of the orbitals, 2 runs (spin-polarised, light settings): 19 s (24 atoms, 12 k-points) and 2.1 min (12 atoms, 3×3×3 k-mesh) on 4 vCPUs (AMD EPYC).", "r²SCAN0 single point, 2 runs (24 atoms, 72 k-points, spin-polarised): 80 s to 1.9 min each on 32 vCPUs.", "r²SCAN0 single point, 2 runs (12 atoms, spin-polarised): 46 s (5×5×5 k-mesh) and 85 s (144 k-points) on 16 vCPUs (AMD EPYC).", "PBEsol+U single point, 16 runs (spin-polarised): from 4 s (12 atoms, 3×3×3 k-mesh) to 13 s (24 atoms, 12 k-points) on 4 vCPUs, summing to 2.0 min.", "PBEsol+U search for the lowest filling of the orbitals, 3 runs (spin-polarised, light settings): from 26 s (12 atoms, 3×3×3 k-mesh) to 4.5 min (24 atoms, 12 k-points) on 4 vCPUs, summing to 5.8 min.", "r²SCAN0 single point, with its SCF unconverged, 2 runs (24 atoms, 72 k-points, spin-polarised): 2.4 to 6.3 min each on 32 vCPUs (AMD EPYC).", "r²SCAN0 single point (12 atoms, 144 k-points, spin-polarised): 3.4 min on 16 vCPUs (AMD EPYC).", "r²SCAN0 single point (24 atoms, 72 k-points, spin-polarised): 26 min on 32 vCPUs (Intel Xeon).", "PBEsol+U single point (24 atoms, 12 k-points, spin-polarised): 18 s on 4 vCPUs (AMD EPYC).", "PBEsol+U single point (24 atoms, 12 k-points, spin-polarised): 17 s on 16 vCPUs (AMD EPYC).", "r²SCAN0 relaxation (12 atoms, 144 k-points, spin-polarised, 7 steps): 42 min on 16 vCPUs (AMD EPYC).", "r²SCAN0 relaxation (24 atoms, 72 k-points, spin-polarised, 8 steps): 84 min on 32 vCPUs (Intel Xeon).", "r²SCAN0 relaxation (24 atoms, 72 k-points, spin-polarised, 8 steps): 4.3 min on 32 vCPUs (AMD EPYC).", "r²SCAN single point with band energies, 4 runs (12 atoms, 9×9×9 k-mesh, spin-polarised): from 13 s (bands at 22 k-points) to 46 s (bands at 51 k-points) on 16 vCPUs (AMD EPYC), summing to 1.7 min.", "r²SCAN0 single point with band energies (12 atoms, 5×5×5 k-mesh, bands at 9 k-points, spin-polarised): 42 s on 16 vCPUs (AMD EPYC).", "Together these used 84 vCPU-hours and 4 s of an H100."]}}